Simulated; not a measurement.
{"formula": "CaBi3O6", "space_group": "R-3", "property": "phonon spectrum", "method": {"name": "harmonic phonons by finite displacements in r²SCAN", "program": "Our DFT code for the forces and phonopy 4.13 for the interpolation, with our own scripts for the force constants and sums", "known_error": "In our tests of r²SCAN, 11 of 136 crystals with a measured structure had an imaginary mode, and in 7 crystals whose lowest mode was at 20i to 73i cm⁻¹, VASP's lay within 9 cm⁻¹ of it."}, "notes": ["The force constants are from frozen waves at 4 distinct wavevectors, on a superlattice that is at least 13 Å across.", "The electrons are smeared by 0.15 eV, which weakens any anomaly that comes from the Fermi surface.", "The zone's boundary is listed only where a wave doubles the cell.", "In a metal an imaginary mode can depend on the functional: in our test on a compound without moments, one of about 70i cm⁻¹ in r²SCAN was a real 75 in PBEsol.", "The k-points can move a metal's low modes far: in our tests a denser mesh raised one by half in one metal, and made a large imaginary one real in another.", "The dispersion's lines are in the reciprocal axes of the conventional cell, and run from Γ up to the wave that doubles the primitive cell. A point with * is interpolated, which is least sure for the lowest branches, and can make a real mode imaginary.", "A negative frequency is an imaginary one.", "Wavevectors q are in the reciprocal axes of the conventional cell.", "The vibrations are calculated without spin–orbit coupling, which can shift them with such heavy atoms."], "caution": "Some of these results are doubtful; see the notes after them.", "values": {"has_imaginary_modes": true, "most_imaginary_frequency_cm-1": -106, "most_imaginary_at": "q = (0, 0, 3/2)", "highest_frequency_cm-1": 529, "optical_frequencies_at_gamma_cm-1": [53, 59, 59, 62, 62, 66, 85, 86, 86, 96, 101, 101, 131, 131, 144, 147, 152, 163, 163, 176, 199, 199, 203, 203, 211, 220, 220, 220, 222, 222, 241, 250, 250, 261, 265, 279, 279, 283, 283, 310, 310, 318, 337, 337, 360, 379, 379, 384, 391, 391, 434, 439, 439, 465, 465, 471, 529], "frequencies_at_zone_boundary_cm-1": {"q = (0, 0, 3/2)": [-106, -106, -78, -78, 56, 56, 60, 63, 67, 67, 80, 80, 96, 99, 99, 101, 103, 103, 103, 127, 140, 140, 144, 144, 176, 176, 176, 177, 200, 201, 218, 218, 231, 231, 247, 247, 258, 258, 258, 290, 290, 297, 297, 297, 301, 361, 368, 368, 380, 383, 383, 401, 414, 425, 425, 429, 457, 457, 498, 520], "q = (1/2, 0, 1/2)": [-94, -80, -67, -59, 39, 48, 50, 57, 59, 69, 72, 83, 86, 94, 98, 109, 112, 116, 124, 129, 138, 139, 150, 158, 171, 173, 182, 190, 204, 219, 221, 227, 232, 234, 240, 248, 252, 260, 266, 282, 288, 294, 295, 310, 312, 356, 365, 368, 384, 391, 396, 407, 411, 419, 419, 421, 451, 464, 490, 528], "q = (0, 1/2, 1)": [-13, 47, 53, 56, 61, 68, 68, 73, 75, 83, 87, 95, 99, 104, 110, 119, 126, 133, 143, 143, 155, 161, 162, 172, 177, 189, 195, 201, 211, 222, 228, 237, 241, 246, 258, 259, 262, 280, 283, 289, 294, 301, 311, 315, 320, 320, 335, 368, 376, 377, 384, 400, 414, 417, 418, 420, 445, 463, 496, 527]}, "dispersion_cm-1": {"(ζ, 0, 0)": {"ζ = 0": [0, 0, 0, 53, 59, 59, 62, 62, 66, 85, 86, 86, 96, 101, 101, 131, 131, 144, 147, 152, 163, 163, 176, 199, 199, 203, 203, 211, 219, 220, 220, 222, 222, 241, 250, 250, 261, 265, 279, 279, 283, 283, 310, 310, 318, 337, 337, 360, 379, 379, 384, 391, 391, 434, 439, 439, 465, 465, 471, 529], "ζ = 3/4*": [33, 44, 50, 58, 60, 61, 68, 71, 75, 83, 85, 92, 97, 103, 114, 118, 124, 132, 144, 148, 149, 155, 161, 173, 176, 184, 203, 207, 218, 218, 230, 232, 234, 250, 254, 257, 260, 273, 280, 287, 295, 302, 308, 318, 319, 331, 332, 369, 372, 381, 390, 396, 397, 421, 425, 431, 452, 463, 492, 526], "ζ = 3/2": [-13, 47, 53, 56, 61, 68, 68, 73, 75, 83, 87, 95, 99, 104, 110, 119, 126, 133, 143, 143, 155, 161, 162, 172, 177, 189, 195, 201, 211, 222, 228, 237, 241, 246, 258, 259, 262, 280, 283, 289, 294, 301, 311, 315, 320, 320, 335, 368, 376, 377, 384, 400, 414, 417, 418, 420, 445, 463, 496, 527]}, "(ζ, ζ, 0)": {"ζ = 0": [0, 0, 0, 53, 59, 59, 62, 62, 66, 85, 86, 86, 96, 101, 101, 131, 131, 144, 147, 152, 163, 163, 176, 199, 199, 203, 203, 211, 219, 220, 220, 222, 222, 241, 250, 250, 261, 265, 279, 279, 283, 283, 310, 310, 318, 337, 337, 360, 379, 379, 384, 391, 391, 434, 439, 439, 465, 465, 471, 529], "ζ = 1/3*": [16, 48, 50, 56, 59, 65, 68, 69, 78, 79, 86, 90, 93, 100, 113, 127, 133, 137, 145, 148, 150, 158, 169, 173, 182, 189, 192, 206, 209, 222, 232, 234, 237, 245, 253, 257, 261, 271, 283, 286, 295, 300, 310, 315, 320, 329, 337, 367, 373, 378, 396, 405, 407, 410, 421, 431, 431, 466, 494, 528], "ζ = 1/2": [-13, 47, 53, 56, 61, 68, 68, 73, 75, 83, 87, 95, 99, 104, 110, 119, 126, 133, 143, 143, 155, 161, 162, 172, 177, 189, 195, 201, 211, 222, 228, 237, 241, 246, 258, 259, 262, 280, 283, 289, 294, 301, 311, 315, 320, 320, 335, 368, 376, 377, 384, 400, 414, 417, 418, 420, 445, 463, 496, 527]}, "(0, 0, ζ)": {"ζ = 0": [0, 0, 0, 53, 59, 59, 62, 62, 66, 85, 86, 86, 96, 101, 101, 131, 131, 144, 147, 152, 163, 163, 176, 199, 199, 203, 203, 211, 219, 220, 220, 222, 222, 241, 250, 250, 261, 265, 279, 279, 283, 283, 310, 310, 318, 337, 337, 360, 379, 379, 384, 391, 391, 434, 439, 439, 465, 465, 471, 529], "ζ = 3/4*": [-47, 32, 32, 56, 56, 66, 66, 69, 73, 74, 74, 85, 90, 90, 105, 114, 114, 121, 129, 139, 139, 151, 151, 162, 183, 183, 195, 207, 210, 210, 229, 229, 229, 239, 239, 256, 263, 265, 265, 281, 281, 295, 295, 302, 314, 362, 362, 366, 379, 379, 385, 394, 394, 430, 435, 435, 464, 464, 483, 527], "ζ = 3/2": [-106, -106, -78, -78, 56, 56, 60, 63, 67, 67, 80, 80, 96, 99, 99, 101, 103, 103, 103, 127, 140, 140, 144, 144, 176, 176, 176, 177, 200, 201, 218, 218, 231, 231, 247, 247, 258, 258, 258, 290, 290, 297, 297, 297, 301, 361, 368, 368, 380, 383, 383, 401, 414, 425, 425, 429, 457, 457, 498, 520]}}, "density_of_states": {"bin_width_cm-1": 40, "percent_of_modes": [2, 13, 11, 10, 8, 10, 9, 9, 2, 9, 8, 3, 2, 2], "percent_imaginary": 2.8}, "mean_frequency_cm-1": null, "zero_point_energy_meV_per_atom": null, "vibrational_entropy_J_per_K_mol_atoms": null, "isochoric_heat_capacity_J_per_K_mol_atoms": null}, "structure": {"cell": {"a": 9.705, "c": 11.803}, "sites": [["Ca", "3a", 0, 0, 0], ["Ca", "3b", 0, 0, 0.5], ["Bi", "18f", 0.0282, 0.2637, 0.2153], ["O", "18f", -0.0282, 0.2011, 0.4008], ["O", "18f", 0.0395, 0.1889, 0.8619]], "relaxed_in": "r²SCAN", "starting_structure": "a calculated one from the Alexandria database"}, "ground_state": {"method": "r²SCAN", "program": "our DFT code", "energy_above_hull_meV_per_atom": 93, "magnetic_order": "none"}, "notes_on_the_results": {"notes": ["The imaginary modes weren't calculated again with more k-points, although too few can make one where the bands are steep.", "There are imaginary modes at 3 of the 4 wavevectors that were calculated. The lowest calculated mode is 106i cm⁻¹ at q = (0, 0, 3/2). It has 85% of its kinetic energy on O and 14% on Bi. O moves furthest. So the crystal, as calculated, would distort at 0 K, unless zero-point motion prevents it. Heat can make such a structure stable, which harmonic phonons can't show.", "The sums over the modes don't count as values, since they need every mode to be real. With every imaginary mode, which is 2.8% of all, taken as a real one of the same size, the sums over the zone give a mean frequency of 228 cm⁻¹, a zero-point energy of 42.3 meV per atom, and at 298 K an entropy of 29.8 and a heat capacity of 22.0 J/(K·mol of atoms). The lowest gap in the spectrum runs from 498 to 520 cm⁻¹.", "It's calculated as a metal, without LO–TO splitting, so if the real crystal has a gap, the top of each band of modes may be too low.", "The remaining notes are on the crystal's structure and ground state.", "By the formula's charges, its Bi has a partly filled s shell, so in the real crystal those ions may split into two valences and open a gap. In our tests BaBiO₃, SrBiO₃ and BiO₂ were metals with one Bi site, but had gaps in lower forms with two."]}, "run_times": {"this_property": ["Our DFT code, r²SCAN single point, 96 runs: from 10 s (20 atoms, 128 k-points) to 91 s (40 atoms, 4×4×4 k-mesh) on 16 vCPUs (AMD EPYC), summing to 92 min.", "phonopy, phonon spectrum and thermal properties from given force constants (20 atoms): 2 s on 4 vCPUs (AMD EPYC).", "phonopy, phonon density of states from given force constants (20 atoms): 2 s on 4 vCPUs (AMD EPYC).", "phonopy, phonon dispersion from given force constants (20 atoms): 2 s on 4 vCPUs (AMD EPYC).", "Together these used 25 vCPU-hours."]}}